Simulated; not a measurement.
{"formula": "Li2CdGeO4", "space_group": "Pmn2_1", "property": "phonon spectrum", "method": {"name": "harmonic phonons by finite displacements in r²SCAN", "program": "The DFT code for the forces and phonopy 4.13 for the interpolation, with our own scripts for the force constants and sums", "known_error": "In our tests of r²SCAN on insulators without moments, the highest optical frequency at Γ, without any longitudinal shift, was typically 1.3% from the measured one (91 crystals) and the entropy at 298 K 1.2% (62), with nine in ten within about 6 and 4%, but one soft polar mode was 30% too low."}, "notes": ["The force constants are from frozen waves at 12 distinct wavevectors, on a superlattice that is at least 10 Å across.", "The LO–TO splitting is from Born charges and ε∞ found by perturbation theory with r²SCAN.", "The optical frequencies at Γ are without the shift of the longitudinal modes.", "The sums over the modes are given whether or not the crystal survives to each temperature, and leave out anharmonicity and thermal expansion.", "An instability between the calculated wavevectors could be missed, as could a weak one to a uniform strain.", "The Debye temperature is that of a Debye spectrum with the same mean frequency, and can lie far from the usual one, which rests on the sound waves.", "The dispersion's lines are in the reciprocal axes of the conventional cell, and run from Γ up to the wave that doubles the primitive cell. A point with * is interpolated, which is least sure for the lowest branches, and can make a real mode imaginary. At ζ = 0 the longitudinal modes have their shift for that direction.", "Wavevectors q are in the reciprocal axes of the conventional cell.", "The remaining notes are on the crystal's structure and ground state.", "The gap in r²SCAN is typically 20 to 30% too narrow, by our tests."], "values": {"has_imaginary_modes": false, "highest_frequency_cm-1": 802, "optical_frequencies_at_gamma_cm-1": [72, 86, 95, 140, 144, 153, 155, 176, 180, 198, 283, 289, 298, 311, 315, 336, 370, 377, 383, 384, 386, 398, 411, 412, 415, 423, 426, 446, 459, 462, 464, 466, 472, 478, 483, 489, 495, 686, 696, 708, 709, 722, 723, 745, 773], "highest_longitudinal_frequency_at_gamma_cm-1": 802, "frequencies_at_zone_boundary_cm-1": {"q = (0, 1/2, 0)": [57, 65, 67, 69, 74, 100, 138, 150, 160, 160, 172, 174, 201, 249, 286, 297, 313, 317, 330, 359, 369, 385, 388, 391, 404, 407, 408, 411, 429, 433, 456, 458, 458, 464, 469, 470, 478, 498, 499, 587, 691, 705, 708, 714, 721, 742, 766, 772], "q = (1/2, 1/2, 0)": [61, 61, 79, 79, 120, 120, 141, 141, 163, 163, 180, 180, 236, 236, 287, 287, 318, 318, 330, 330, 377, 377, 379, 379, 403, 403, 422, 422, 426, 426, 454, 454, 458, 458, 473, 473, 483, 483, 543, 543, 695, 695, 713, 713, 754, 754, 762, 762], "q = (0, 0, 1/2)": [65, 65, 70, 70, 80, 80, 138, 138, 156, 156, 179, 179, 209, 209, 277, 277, 293, 293, 361, 361, 365, 365, 382, 382, 422, 422, 429, 429, 432, 432, 454, 454, 460, 460, 489, 489, 493, 493, 528, 528, 698, 698, 714, 714, 749, 749, 760, 760], "q = (1/2, 0, 0)": [68, 68, 69, 69, 118, 118, 135, 135, 162, 162, 171, 171, 247, 247, 308, 308, 311, 311, 339, 339, 343, 343, 398, 398, 401, 401, 424, 424, 446, 446, 456, 456, 462, 462, 472, 472, 482, 482, 515, 515, 690, 690, 711, 711, 740, 740, 790, 790], "q = (1/2, 0, 1/2)": [69, 69, 74, 74, 117, 117, 145, 145, 154, 154, 175, 175, 226, 226, 277, 277, 308, 308, 327, 327, 355, 355, 371, 371, 409, 409, 438, 438, 452, 452, 460, 460, 462, 462, 478, 478, 499, 499, 525, 525, 696, 696, 718, 718, 756, 756, 760, 760], "q = (1/2, 1/2, 1/2)": [71, 71, 76, 76, 119, 119, 161, 161, 168, 168, 171, 171, 209, 209, 266, 266, 312, 312, 321, 321, 360, 360, 378, 378, 408, 408, 411, 411, 428, 428, 460, 460, 483, 483, 493, 493, 505, 505, 531, 531, 710, 710, 725, 725, 740, 740, 758, 758], "q = (0, 1/2, 1/2)": [72, 72, 78, 78, 85, 85, 155, 155, 158, 158, 185, 185, 207, 207, 267, 267, 268, 268, 354, 354, 364, 364, 391, 391, 402, 402, 423, 423, 438, 438, 456, 456, 474, 474, 496, 496, 497, 497, 534, 534, 711, 711, 714, 714, 740, 740, 760, 760]}, "dispersion_cm-1": {"(ζ, 0, 0)": {"ζ = 0": [0, 0, 0, 72, 86, 95, 140, 144, 155, 164, 176, 180, 198, 284, 289, 298, 311, 317, 338, 370, 377, 383, 384, 388, 398, 411, 412, 423, 426, 434, 446, 459, 464, 466, 472, 478, 483, 489, 495, 524, 686, 696, 709, 722, 723, 745, 773, 802], "ζ = 1/4*": [37, 37, 73, 85, 87, 102, 135, 140, 155, 169, 172, 187, 205, 278, 295, 303, 312, 318, 327, 355, 356, 368, 394, 398, 399, 407, 415, 427, 436, 438, 450, 458, 463, 465, 468, 474, 486, 490, 501, 522, 687, 694, 709, 715, 732, 744, 778, 799], "ζ = 1/2": [68, 68, 69, 69, 118, 118, 135, 135, 162, 162, 171, 171, 247, 247, 308, 308, 311, 311, 339, 339, 343, 343, 398, 398, 401, 401, 424, 424, 446, 446, 456, 456, 462, 462, 472, 472, 482, 482, 515, 515, 690, 690, 711, 711, 740, 740, 790, 790]}, "(0, ζ, 0)": {"ζ = 0": [0, 0, 0, 72, 86, 95, 144, 148, 153, 155, 177, 180, 198, 283, 289, 298, 311, 315, 336, 370, 377, 383, 385, 386, 398, 412, 415, 420, 426, 429, 446, 459, 462, 464, 473, 478, 482, 483, 495, 575, 686, 708, 709, 711, 722, 740, 745, 798], "ζ = 1/4*": [36, 43, 60, 72, 85, 98, 140, 145, 148, 165, 176, 180, 190, 269, 291, 294, 315, 316, 333, 358, 373, 384, 390, 394, 399, 406, 414, 416, 424, 431, 452, 458, 464, 467, 471, 473, 474, 490, 498, 582, 689, 707, 708, 713, 721, 741, 751, 789], "ζ = 1/2": [57, 65, 67, 69, 74, 100, 138, 150, 160, 160, 172, 174, 201, 249, 286, 297, 313, 317, 330, 359, 369, 385, 388, 391, 404, 407, 408, 411, 429, 433, 456, 458, 458, 464, 469, 470, 478, 498, 499, 587, 691, 705, 708, 714, 721, 742, 766, 772]}, "(0, 0, ζ)": {"ζ = 0": [0, 0, 0, 72, 86, 95, 140, 145, 153, 168, 176, 180, 198, 283, 289, 300, 311, 315, 336, 373, 377, 383, 384, 386, 408, 411, 412, 415, 423, 431, 457, 459, 462, 466, 473, 478, 483, 489, 494, 543, 693, 696, 708, 722, 723, 742, 773, 782], "ζ = 1/4": [36, 45, 73, 75, 82, 88, 134, 139, 154, 165, 176, 180, 186, 260, 284, 292, 295, 299, 347, 369, 372, 377, 384, 384, 415, 416, 421, 427, 429, 430, 454, 460, 461, 461, 480, 482, 488, 492, 507, 540, 695, 698, 709, 720, 732, 744, 768, 775], "ζ = 1/2": [65, 65, 70, 70, 80, 80, 138, 138, 156, 156, 179, 179, 209, 209, 277, 277, 293, 293, 361, 361, 365, 365, 382, 382, 422, 422, 429, 429, 432, 432, 454, 454, 460, 460, 489, 489, 493, 493, 528, 528, 698, 698, 714, 714, 749, 749, 760, 760]}}, "density_of_states": {"bin_width_cm-1": 40, "percent_of_modes": [0, 7, 5, 6, 7, 3, 3, 6, 5, 8, 11, 11, 7, 3, 0, 0, 0, 8, 6, 3]}, "mean_frequency_cm-1": 385, "mean_frequency_by_element_cm-1": {"Li": 428, "Cd": 122, "Ge": 294, "O": 452}, "debye_temperature_of_the_mean_frequency_K": 738, "widest_gap_cm-1": 99, "branch_groups": [{"branches": 6, "range_cm-1": [0, 120], "kinetic_energy_percent": {"Cd": 73, "O": 13, "Ge": 12}}, {"branches": 34, "range_cm-1": [130, 587], "kinetic_energy_percent": {"O": 48, "Li": 35, "Ge": 12}}, {"branches": 8, "range_cm-1": [686, 802], "kinetic_energy_percent": {"O": 85, "Ge": 13}}], "zero_point_energy_meV_per_atom": 71.5, "vibrational_free_energy_meV_per_atom": {"50 K": 71, "100 K": 70, "200 K": 61, "298 K": 46, "600 K": -37, "1000 K": -200}, "vibrational_entropy_J_per_K_mol_atoms": {"50 K": 1.5, "100 K": 4.7, "200 K": 11.8, "298 K": 18.4, "600 K": 33.0, "1000 K": 45.1}, "isochoric_heat_capacity_J_per_K_mol_atoms": {"50 K": 2.9, "100 K": 6.9, "200 K": 14.1, "298 K": 18.4, "600 K": 22.9, "1000 K": 24.2}, "isochoric_specific_heat_at_298_K_J_per_g_K": 0.559, "mean_on_site_force_constant_N_per_m": {"Li": 78, "Cd": 155, "Ge": 585, "O": 231}, "rms_displacement_along_one_axis_at_298_K_Å": {"Li": 0.107, "Cd": 0.1, "Ge": 0.076, "O": 0.092}, "rms_displacement_along_one_axis_at_0_K_Å": {"Li": 0.079, "Cd": 0.041, "Ge": 0.037, "O": 0.057}, "rms_displacement_by_axis_at_298_K_Å": {"Li": {"a": 0.108, "b": 0.105, "c": 0.108}, "Cd": {"a": 0.084, "b": 0.11, "c": 0.104}, "Ge": {"a": 0.07, "b": 0.079, "c": 0.078}, "O": {"a": 0.088, "b": 0.095, "c": 0.094}}}, "structure": {"cell": {"a": 6.656, "b": 5.436, "c": 5.13}, "sites": [["Li", "4b", 0.25, 0.1705, 0], ["Cd", "2a", 0, 0.6834, 0.0039], ["Ge", "2a", 0, 0.3143, 0.4935], ["O", "2a", 0, 0.2957, 0.1507], ["O", "2a", 0, 0.6315, 0.5733], ["O", "4b", 0.2124, 0.1649, 0.6222]], "relaxed_in": "r²SCAN", "starting_structure": "a measured one from the Crystallography Open Database"}, "ground_state": {"method": "r²SCAN", "program": "dft", "energy_above_hull_meV_per_atom": 0, "magnetic_order": "none"}, "notes_on_the_results": {"notes": ["The zone's boundary is listed only where a wave doubles the cell. The softest mode there has 62% of its kinetic energy on Cd, 20% on Ge and 15% on O, and moves the atoms mostly along c. Cd moves furthest."]}, "run_times": {"this_property": ["r²SCAN single point (16 atoms, 128 k-points): 23 s on 4 vCPUs (AMD EPYC).", "r²SCAN single point, 170 runs: from 7 s (16 atoms, 128 k-points) to 1.7 min (64 atoms, 32 k-points) on 16 vCPUs, summing to 56 min.", "r²SCAN DFPT permittivity and Born charges with their ground state (16 atoms, 54 k-points, further k-points of its own for the field's response): 42 s on 4 vCPUs (Intel Xeon 6975P-C).", "phonopy, phonon spectrum and thermal properties from given force constants (16 atoms): 5 s on 4 vCPUs (AMD EPYC).", "phonopy, phonon density of states from given force constants (16 atoms): 3 s on 4 vCPUs (AMD EPYC).", "phonopy, phonon dispersion from given force constants (16 atoms): 3 s on 4 vCPUs (AMD EPYC).", "Together these used 15 vCPU-hours."]}}